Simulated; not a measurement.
{"formula": "Mg2Au3", "space_group": "I4/mmm", "property": "Bader charges", "method": {"name": "r²SCAN, with Bader's analysis of the density", "program": "our DFT code", "known_error": "In our tests on over 100 crystals, our DFT code's and VASP's mean charges of an element differed by 0.01 e in the median, and by about 0.3 e at most, in perchlorates, where our DFT code's match a calculation with all the electrons."}, "notes": ["Sites are numbered by element in the order of the structure's list, and are given only where an element's atoms differ by 0.05 e or more.", "A Bader charge is not an oxidation state: in a salt it's usually smaller, and in an alloy it also counts how the atoms share the space.", "Our own script averages the atoms' charges, and gives any maximum of the density on a bond between two like atoms of a non-metal or metalloid to those atoms.", "Electrons between the atoms, as in an electride, count as an atom's unless the density has a maximum there.", "The values leave out spin–orbit coupling."], "structure": {"cell": {"a": 3.421, "c": 14.949}, "sites": [["Mg", "4e", 0, 0, 0.3949], ["Au", "2a", 0, 0, 0], ["Au", "4e", 0, 0, 0.1953]], "relaxed_in": "r²SCAN", "starting_structure": "a calculated one from the Alexandria database"}, "values": {"mean_charges_e": {"Mg": 1.63, "Au": -1.09}, "charges_of_unlike_sites_e": {"Au1": -1.47, "Au2": -0.9}, "mean_basin_volumes_Å3": {"Mg": 5.6, "Au": 25.4}}, "ground_state": {"method": "r²SCAN", "program": "our DFT code", "energy_above_hull_meV_per_atom": 0, "magnetic_order": "none"}, "run_times": {"this_property": ["Our DFT code, r²SCAN single point with Bader charges (5 atoms, 1,125 k-points): 13 s on 4 vCPUs (AMD EPYC)."]}}